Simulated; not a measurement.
{"formula": "MgAg2Ga", "space_group": "Fm-3m", "property": "surface energy and work function", "of": {"face": "(1 1 1)", "terminations": ["Mg, with Ag at 0.93 Å beneath it as cut", "Ag, with Ga at 0.93 Å beneath it as cut"]}, "method": {"name": "r²SCAN on a slab", "program": "dft", "known_error": "In our r²SCAN tests, work functions were 0.2 eV too low on average and up to 0.7 (37 faces of 16 crystals), and five elements' mean surface energies within 21% of measurement; compounds' are untested."}, "notes": ["The surface stress is rough: in our test on one face of a metal, it went from 0.8 to 1.9 N/m with the mesh and the thickness.", "The cut breaks 22.0 Mg–Ag (2.80 Å), 16.5 Ag–Ag (3.24 Å), 16.5 Mg–Ga (3.24 Å) and 11.0 Ag–Ga (2.80 Å) bonds per nm², for the two new faces together.", "The slab's two sides differ, so its energy and stress are their means, and any pair of numbers is in the order of the terminations.", "The slab is bare and stoichiometric. A learned potential (PET-OMat) chose its cut and starting positions, from which r²SCAN relaxed it, with its middle held. A reconstruction may have been missed, and no other thickness was tried."], "values": {"mean_surface_energy_J_per_m2": 0.99, "work_function_eV": [3.17, 3.89], "mean_tensile_surface_stress_averaged_over_directions_N_per_m": 0.9, "outer_atoms_move_out_from_slab_middle_A": [{"Mg": -0.14}, {"Ag": -0.23}]}, "structure": {"cell": {"a": 6.477}, "sites": [["Mg", "4a", 0, 0, 0], ["Ag", "8c", 0.25, 0.25, 0.25], ["Ga", "4b", 0.5, 0.5, 0.5]], "relaxed_in": "r²SCAN", "starting_structure": "a calculated one from the Open Quantum Materials Database", "slab": {"atoms": 16, "thickness_A": 15.0, "surface_cell": {"a": 4.58, "b": 4.58, "gamma": 120.0}}}, "ground_state": {"method": "r²SCAN", "program": "dft", "energy_above_hull_meV_per_atom": 8, "magnetic_order": "none"}, "notes_on_the_results": {"notes": ["Another cut of this face gives 0.98 J/m²."]}, "run_times": {"this_property": ["The learned potential PET-OMat, first guess at the structure, which DFT may not use (4 atoms): 12 s on 4 vCPUs (AMD EPYC).", "The learned potential PET-OMat, screening and relaxations of candidate slabs, 3 runs (at most 112 atoms): from 29 s (1 face) to 3.5 min (8 faces) on 16 vCPUs (AMD EPYC), summing to 4.8 min.", "r²SCAN relaxation in a fixed cell, 5 runs (cell with vacuum): from 16 s (16 atoms, 64 k-points, 5 steps) to 45 s (40 atoms, 32 k-points, 4 steps) on 16 vCPUs (AMD EPYC), summing to 2.4 min.", "r²SCAN single point, 6 runs: from 20 s (20 atoms, 144 k-points, cell with vacuum) to 41 s (32 atoms, 84 k-points, cell with vacuum) on 16 vCPUs (AMD EPYC), summing to 3.0 min.", "r²SCAN single point, 4 runs: from 28 s (4 atoms, 2,592 k-points) to 47 s (4 atoms, 3,132 k-points) on 4 vCPUs, summing to 2.4 min.", "Together these used 2.9 vCPU-hours.", "These runs were for 5 cuts of its faces together."]}}